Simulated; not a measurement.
{"formula": "La2PdAu3Sn2", "space_group": "P3m1", "property": "optical response and colour of a metal", "method": {"name": "r²SCAN", "program": "dft", "known_error": "In our tests on 21 metals, its reflectance near 633 nm missed the measured one by 4 percentage points in the median, but by 19 to 28 in copper, TiN and AuAl₂, and in an earlier test by 38 in VN."}, "notes": ["The spectrum is that of independent particles, without local fields or spin–orbit coupling. The free electrons' damping isn't calculated, but taken as 0.1 eV. The transitions between bands are smeared by 0.1 eV, and their lifetimes, which would smooth peaks and dips, are left out.", "A reflectance is a flat surface's at normal incidence, and the colour is that of its mirror reflection in daylight. They and ε are means over polarisations. The film is free-standing and has that mean ε, and the sunlight is AM1.5G. The sphere is far smaller than the wavelength, and a value for a range is a mean over photon energy.", "r²SCAN puts the filled d bands of Au too high, so any transitions from them begin too low, in a true metal by some tenths of an eV. r²SCAN misplaces the f levels of La, so the transitions from or to them are unreliable.", "The lowest plasmon is taken as the first energy at which ε₁ rises through zero with an ε₂ under 2, or under 5 if that zero is sharp. The strongest peak of energy loss can lie far higher. Over 8 eV ε₁ often grazes zero, so the plasmon can be many eV wide, and another zero could have counted. Its energy hasn't been tested against measurement."], "values": {"unscreened_plasma_energy_of_free_electrons_eV": 3.95, "least_unscreened_plasma_energy_over_polarisations_eV": 2.31, "polarisation_of_plasmon_and_onset": "across c", "lowest_plasmon_eV": 11.51, "interband_onset_eV": null, "reflectance_percent": {"450 nm": 43, "550 nm": 45, "633 nm": 46, "650 nm": 47}, "permittivity_at_633_nm": {"ε1": 0.54, "ε2": 13}, "interband_ε2": {"0.5 eV": 100, "0.75 eV": 40, "1 eV": 16, "1.25 eV": 13, "1.5 eV": 12, "2 eV": 13, "3 eV": 12, "5 eV": 7.7}, "colour_CIELAB": {"L*": 73, "a*": 1, "b*": 2, "C*": 3}, "sunlight_absorbed_by_an_opaque_piece_percent": 43, "daylight_through_a_10_nm_film_percent": 34, "width_of_hyperbolic_range_eV": 0.0, "absorption_of_a_small_sphere_in_water_um2_per_um3": {"400 to 700 nm": 19, "700 to 1350 nm": 8.3}, "mean_interband_ε2_from_800_to_2500_nm": 29}, "structure": {"cell": {"a": 4.739, "c": 9.708}, "sites": [["La", "1a", 0, 0, 0], ["La", "1b", "1/3", "2/3", 0.498], ["Pd", "1a", 0, 0, 0.3264], ["Au", "1a", 0, 0, 0.6463], ["Au", "1b", "1/3", "2/3", 0.1664], ["Au", "1b", "1/3", "2/3", 0.8544], ["Sn", "1c", "2/3", "1/3", 0.2653], ["Sn", "1c", "2/3", "1/3", 0.7479]], "relaxed_in": "r²SCAN", "starting_structure": "a calculated one from the Open Quantum Materials Database"}, "ground_state": {"method": "r²SCAN", "program": "dft", "energy_above_hull_meV_per_atom": 51, "magnetic_order": "none"}, "notes_on_the_results": {"notes": ["The free electrons' plasma energy is 3.95 eV (4.6 across c and 2.3 along c). The plasmon is given for light polarised across c, where the crystal conducts best. That polarisation's ε₁ first rises through zero at 2.10 eV, but with an ε₂ of 12 that is too damped to count as a plasmon. The lowest zero that is sharp, or has little loss, is the plasmon at 11.51 eV.", "For light polarised across c, the ε₂ of the transitions between bands is already over 1 at 0.3 eV, the lowest energy that is looked at, so no onset is given. A clear window, in which it stays under 1 just above the plasmon, is looked for only where the plasmon lies under 5 eV.", "At 633 nm, by axis, ε is −0.81 + 11i across c and 3.3 + 15i along c.", "The absorption of a small sphere of it in water has no strong, clear peak between 0.5 and 5 eV, but rises to 57 μm² per μm³ by 5 eV. The sphere's plasmon needs ε₁ near −3.5 and a small ε₂.", "From 4.62 eV to 5.83 eV, ε₁ is negative for one polarisation and positive for another, and that is the widest of several such stretches. But to count as hyperbolic it has to be larger in size than ε₂ in both, and no such range is 0.05 eV wide. Within that stretch it comes nearest at 5.60 eV, where ε is −2.3 + 7.9i across c and 0.96 + 6.3i along c."]}, "run_times": {"this_property": ["r²SCAN single point with independent-particle optics (8 atoms, 405 k-points, 147 bands, k·p interpolation between the k-points): 2.1 min on 4 vCPUs (AMD EPYC)."]}}